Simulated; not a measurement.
{"property": "capture of carriers at a defect's level", "host": "β-Si₃N₄", "formula": "Si3N4", "space_group": "P6_3/m", "defect": "C on a site of N next to O on a site of N", "symbol": "C_N–O_N", "level": "(+2/+1)", "lies_on": "site 1 of N's 2 kinds (3 Si at a mean 1.73 Å in the crystal) and site 1 of N's 2 kinds (3 Si at a mean 1.73 Å in the crystal)", "method": "Every value is calculated by DFT, and not measured, in our plane-wave PAW DFT code. Each is under its method's name: the screened hybrid HSE06; DD-r²SCAN, which is r²SCAN with a share of 1/ε∞ = 0.248 of unscreened exact exchange; the middle-range hybrid HISS; or plain r²SCAN, whose gap is too narrow. The cell has 168 sites, on r²SCAN's lattice, with one mean-value k-point and smooth cutoffs centred on 510 eV (HSE06 and HISS) and 540 eV (DD-r²SCAN and r²SCAN). Each charge's start came from a search of many sites, shapes and spins in r²SCAN and HSE06, on an earlier build. HSE06 relaxed those starts. To find two states that a downhill path joins, one charge's structure is then given the other charge and relaxed. Each method relaxed both states at those spins, and followed each along the line through the minima, with closed shells kept unpolarised. Lower electronic states were searched for at both minima's structures, and not at the other points. The points take a looser SCF tolerance than the default, which moved a test's energy by under 0.2 meV. Where the carrier leaves its orbital on the defect, the difference of the two curves is extended as a straight line. Levels have Kumagai and Oba's correction (Phys. Rev. B 89, 195205), and count from that method's own band edges. The ions beyond the cell are added, as a second vibration that a point charge displaces, to the relaxation energies, Huang–Rhys factors, light, barriers and cross-sections. Cross-sections follow Alkauskas, Yan and Van de Walle (Phys. Rev. B 90, 075202), on each method's anharmonic curves. All take HSE06's electron–phonon coupling with the bands within 26 meV of the edge, uncorrected for the cell's charge, and a point charge's Sommerfeld factor at HSE06's harmonic mean mass. That analysis is by our own code. There is no spin–orbit coupling, dispersion term, vibrational entropy or narrowing of the gap by vibrations.", "lab_check": {"result": "This kind missed most of the marks that were set before it was compared with measurements. Only its levels passed. The figures are HSE06's, mostly for Si, Ge and GaN, and no gate oxide or silicon nitride was checked.", "levels": "Passed in HSE06 and DD-r²SCAN, and missed in the other two. 55 of 57 were found, and missed by 0.13 eV on average (10% of the gap), and by up to 0.67. DD-r²SCAN's missed by 0.13, HISS's by 0.18 and r²SCAN's by 0.28. Differences within a host missed by 0.14 eV, which is 90% of their mean size, though those over 0.2 eV had the right sign in 93% of pairs. The only three in oxides (Ga₂O₃ and ZnO) were all about 0.4 eV too shallow (34 to 71% of their depth). HSE06's gaps of GaN and AlN are 8% too narrow, and the other hybrids' 5 to 16% too wide. Oxides' gaps may be further off.", "relaxation_energies": "Missed. 20 were too large by 0.17 eV on average (53% of the measured mean), as an offset and not a factor, and the other hybrids' were larger still. In GaN about 0.07 eV of that comes from how the measured ones are defined. Changes within a host were good to 28%, and those over 0.1 eV had the right sign in 96% of pairs. Ten phonon energies were 37% too low, largely as they leave out the ions beyond the cell.", "light": "Missed. All 16 energies were too low, by 0.45 eV on average (17%; DD-r²SCAN's missed by 12% and HISS's by 11%) and by up to 1.3 in ZnO, though changes over 0.2 eV within a host all had the right sign. Ten widths in GaN were within 11% on average, but their order was unreliable.", "cross_sections": "Missed badly. 30 of 44 got a value. The 16 that release under three times their relaxation energy were off by a median factor of 10, and by up to 10⁵. The other 14 were off by a median factor of about 6,000, and by up to 10¹⁰ or more, nearly all too low, as were all 7 at attractive centres.", "barriers": "Missed. The cross-sections' own had a value for only 11, which missed by 0.02 eV on average, or as much as their size. Of the 16 classical barriers on the curves, 8 were under 0.1 eV, and the rest were 0.12 to 2.3 eV. So a high barrier or a small cross-section here doesn't show that the real capture is slow."}, "known_error": "A random sample, of 69 levels of 25 defects, was repeated in HSE06 in a cell about twice as large, at one k-point. In gaps over 2 eV the levels moved by 0.3% of the gap on average, the relaxation energies by 1.5% of their mean and the barriers by 5% of theirs. In narrower gaps those were 1.3%, 7% and 27%, the last mostly in a few cases. Cross-sections typically moved under twofold, but at worst by over 10⁵ (in Ge). By the later, fuller set of those repeats, about one in nine distances between the minima, and one in seven Huang–Rhys factors, moved by 10% or more. Searching 26 crossings in all coordinates changed their barriers by about 20% of their mean, and lowered 5 by over 0.1 eV. In a small cell, VASP's HSE06 repeated 172 sums of the two relaxation energies to 0.3% of their mean in the wider gaps, and to 0.5% in the narrower. In one more it ended in another electronic state, and was 55% higher. A barrier that rests on an extended curve is rough. Searching 61 defects again, with three times the random moves, found a lower state at 7 of their 183 stable charges (4%).", "definitions": "Q is the mass-weighted distance along the straight line from the higher charge's minimum (x = 0) to the lower's (x = 1). A charge's relaxation energy is its energy at the other's structure above its own minimum. Its phonon energy is from the cell's curvature along Q about that minimum, and its Huang–Rhys factor counts the phonons in its relaxation. A barrier on the curves is the least classical energy at which the two states meet, with the carrier at its band's edge. Tunnelling or a crossing off the line can make a real activation energy far lower, and a repulsive centre's field adds to it. Marcus's is (released − λ)²/4λ, for the mean relaxation energy λ, where the two are within twofold. A capture is inverted if it releases more than the final charge's relaxation energy. Light's energies are vertical ones, between the level and that band's edge. They're given where they lie in the gap and both charges keep the carrier on the defect, and don't show that it glows. A width is at half height, for a Gaussian. It takes one vibration along the line for all those in the cell, and so is narrower than they would give wherever soft and stiff ones both take part. A cross-section is for direct capture by many phonons alone, into one final structure, and is the coefficient over √(3kT/m), with the density-of-states mass. It leaves out capture through excited or hydrogen-like states, other vibrations, Auger capture and light, so a real one can be far larger. The carrier is taken to be in its band, though many oxides trap holes by themselves. A host's atom between the sites, with an empty site beside it, has sometimes just swung aside by about 1 Å, with its bonds whole. A small v is a vacancy.", "notes_with_values_in_HSE06_unless_they_name_another_method": ["Some of these results are doubtful; see the notes after them."], "band_gap_eV": {"HSE06": 5.77, "DD-r²SCAN": 6.95, "HISS": 6.62, "r²SCAN": 4.99}, "level_above_valence_band_eV": {"HSE06": 0.76, "DD-r²SCAN": 0.99, "HISS": 1.03, "r²SCAN": -0.06}, "distance_between_the_minima_u½Å": {"HSE06": 3.43, "DD-r²SCAN": 3.4, "HISS": 3.48, "r²SCAN": 3.32}, "longest_move_of_an_atom_Å": {"HSE06": 0.64, "DD-r²SCAN": 0.63, "HISS": 0.64, "r²SCAN": 0.61}, "part_of_each_relaxation_energy_from_ions_beyond_the_cell_eV": 0.21, "states": [{"charge": 2, "net_spin_μB": 0, "structure_in_HSE06": "One C lies 0.65 Å from a 3-fold site of N, with 1 N at 1.66 Å and 3 Si at 1.90 Å. One O lies on a 3-fold site of N, with 3 Si at 1.80 Å. Those two atoms are 3.48 Å apart.", "relaxation_is_a_rough_one_from_an_extended_curve_in": "r²SCAN", "relaxation_energy_eV": {"HSE06": 1.53, "DD-r²SCAN": 1.5, "HISS": 1.67, "r²SCAN": 1.0}, "phonon_energy_meV": {"HSE06": 75, "DD-r²SCAN": 70, "HISS": 76, "r²SCAN": 64}, "Huang_Rhys_factor": {"HSE06": 19.0, "DD-r²SCAN": 20.0, "HISS": 21.0, "r²SCAN": 14.0}}, {"charge": 1, "net_spin_μB": 1, "structure_in_HSE06": "One C lies on a 3-fold site of N, with 3 Si at 1.81 Å. One O lies on a 3-fold site of N, with 3 Si at 1.81 Å. Those two atoms are 2.88 Å apart.", "relaxation_energy_eV": {"HSE06": 3.41, "DD-r²SCAN": 3.69, "HISS": 3.89, "r²SCAN": 3.33}, "phonon_energy_meV": {"HSE06": 45, "DD-r²SCAN": 47, "HISS": 48, "r²SCAN": 45}, "Huang_Rhys_factor": {"HSE06": 73.0, "DD-r²SCAN": 76.0, "HISS": 79.0, "r²SCAN": 71.0}}], "electron_capture": {"reaction": "C_N–O_N(+2) + e⁻ → C_N–O_N(+1)", "centre": "attractive", "energy_released_eV": {"HSE06": 5.0, "DD-r²SCAN": 5.96, "HISS": 5.59, "r²SCAN": 5.05}, "barrier_on_the_curves_eV": {"DD-r²SCAN": "not found, as too few points count"}, "emitted_light_eV": {"HSE06": 1.59, "DD-r²SCAN": 2.27, "HISS": 1.7, "r²SCAN": 1.72}, "its_width_at_0_K_eV": {"HSE06": 0.74, "DD-r²SCAN": 0.86, "HISS": 0.81, "r²SCAN": 0.84}, "doubts_on_the_cross_section": "With the coupling at C_N–O_N(+2) instead, HSE06 gives 2.6e-19 cm². An attractive centre often captures much faster through its hydrogen-like states.", "direct_multiphonon_cross_section_at_300_K_cm²": {"HSE06": 2.1e-17, "HISS": 1.3e-17, "r²SCAN": 2e-17}, "its_range_among_the_hybrids_in_decades": 0.2, "in_HSE06": {"coupling_eV_per_u½Å": 0.069, "coupling_taken_at": "C_N–O_N(+1)", "Sommerfeld_factor_at_300_K": 29.0, "coefficient_at_300_K_cm³_per_s": 2.8e-10, "cross_section_cm²": {"150 K": 3.3e-17, "450 K": 2.2e-17}, "its_activation_energy_near_300_K_eV": -0.01}}, "hole_capture": {"reaction": "C_N–O_N(+1) + h⁺ → C_N–O_N(+2)", "centre": "repulsive", "energy_released_eV": {"HSE06": 0.76, "DD-r²SCAN": 0.99, "HISS": 1.03, "r²SCAN": -0.06}, "absorbed_light_that_frees_the_carrier_eV": {"HSE06": 4.17, "DD-r²SCAN": 4.69, "HISS": 4.92, "r²SCAN": 3.27}, "direct_multiphonon_cross_section_at_300_K_cm²": {"HSE06": 8e-22, "DD-r²SCAN": 1.6e-19, "HISS": 2.4e-20, "r²SCAN": "under 1e-24"}, "its_range_among_the_hybrids_in_decades": 2.3, "in_HSE06": {"coupling_eV_per_u½Å": 0.033, "coupling_taken_at": "C_N–O_N(+2)", "Sommerfeld_factor_at_300_K": 0.00019, "coefficient_at_300_K_cm³_per_s": 9.2e-15, "cross_section_cm²": {"150 K": "under 1e-24", "450 K": 2.5e-20}, "its_activation_energy_near_300_K_eV": 0.24}}, "agreement_between_methods": {"the_level_lies": {"in the gap's lower half": "HSE06, DD-r²SCAN and HISS", "outside the gap": "r²SCAN"}, "the_lower_barrier_on_the_curves_is": {"the hole's": "HSE06, HISS and r²SCAN"}, "the_electron's_capture_is": {"inverted": "HSE06, DD-r²SCAN, HISS and r²SCAN"}, "the_hole's_capture_is": {"not inverted": "HSE06, DD-r²SCAN, HISS and r²SCAN"}, "range_of_λ_among_the_hybrids_as_percent_of_its_mean": 12}, "atoms_in_HSE06": {"orbital_that_takes_the_carrier": "By Löwdin's projections at x = 0.5 and one k-point, which can make like atoms differ, it has 55% on C1 (mostly p) and 23% on N1 (mostly p), and 1% on the half of the atoms that is furthest from the defect.", "bonds_and_near_distances_that_change_most_Å_from_+2_to_+1": ["N1–C1 1.664 → 2.823", "Si8–N1 1.899 → 1.742", "Si9–N1 1.898 → 1.742", "Si7–N1 1.899 → 1.742", "Si6–C1 1.900 → 1.811", "Si5–C1 1.900 → 1.811"], "columns": "atom | place at x = 0, in Å from the defect's middle | move to x = 1, in Å | moments at x = 0 and 1, in μB | Bader charges likewise", "nearest_atoms": ["C1 | 0.00 0.00 -1.74 | 0.00 0.00 0.64 | 0.00 0.57 | -1.84 -2.28", "O1 | 0.00 0.00 1.74 | 0.00 0.00 0.04 | 0.00 0.02 | -1.72 -1.72", "N1 | 0.00 0.00 -3.41 | 0.00 0.00 -0.52 | 0.00 0.06 | -1.92 -2.35", "Si1 | 1.65 0.71 1.79 | 0.01 0.00 0.01 | 0.00 0.01 | 3.20 3.20", "Si2 | -0.21 -1.79 1.79 | -0.01 -0.01 0.01 | 0.00 0.01 | 3.20 3.20", "Si3 | -1.44 1.07 1.79 | 0.00 0.01 0.01 | 0.00 0.01 | 3.20 3.20", "Si4 | -0.19 -1.80 -1.18 | 0.00 0.00 0.07 | 0.00 0.06 | 3.12 3.14", "Si5 | -1.47 1.07 -1.18 | 0.01 0.00 0.07 | 0.00 0.06 | 3.12 3.14", "Si6 | 1.66 0.73 -1.18 | 0.00 -0.01 0.07 | 0.00 0.06 | 3.12 3.14", "N2 | -1.54 2.08 -2.56 | 0.09 -0.06 0.00 | 0.00 0.01 | -2.39 -2.39", "Si7 | -1.46 1.09 -3.94 | 0.07 -0.04 -0.05 | 0.00 0.01 | 3.16 3.19", "Si8 | -0.21 -1.81 -3.94 | 0.00 0.08 -0.05 | 0.00 0.01 | 3.16 3.19", "Si9 | 1.67 0.72 -3.94 | -0.07 -0.04 -0.05 | 0.00 0.01 | 3.16 3.19"]}, "curves_in_HSE06": {"columns": "x | Q in u½Å | the cell's energy in eV above its own minimum, of C_N–O_N(+2) | of C_N–O_N(+1). Brackets mark a point that the curve leaves out, as one charge's electrons are changing their state there or before it, and a dash one that wasn't obtained.", "points": ["-0.39 | -1.35 | 2.689 | (6.779)", "-0.32 | -1.10 | 1.464 | (5.529)", "-0.23 | -0.80 | 0.620 | 4.598", "-0.19 | -0.65 | 0.368 | 4.271", "0.00 | 0.00 | 0.000 | 3.204", "0.17 | 0.57 | 0.130 | 2.248", "0.33 | 1.14 | 0.379 | 1.383", "0.50 | 1.72 | 0.644 | 0.743", "0.67 | 2.29 | 0.888 | 0.319", "0.83 | 2.86 | 1.107 | 0.078", "1.00 | 3.43 | 1.321 | 0.000", "1.22 | 4.19 | 1.668 | 0.137", "1.46 | 5.03 | 2.228 | 0.602", "1.71 | 5.86 | 3.052 | 1.407", "1.95 | 6.71 | 4.212 | 2.611"]}, "host_crystal": {"primitive_cell_Å": ["0.0000 0.0000 -2.9061", "3.8027 -6.5865 0.0000", "-7.6055 0.0000 0.0000"], "supercell_matrix": [[0, 2, 1], [0, 1, -1], [-4, -1, 0]], "nearest_image_Å": 13.2, "means_over_directions_in_r²SCAN": {"optical_permittivity": 4.02, "static_permittivity": 7.75, "mean_longitudinal_optical_phonon_meV": 130}, "masses_of_one_band_and_valley_in_HSE06": {"electron": {"density_of_states": 0.71, "harmonic_mean": 0.47}, "hole": {"density_of_states": 1.0, "harmonic_mean": 0.96}}}, "notes_on_the_results": {"notes_with_values_in_HSE06_unless_they_name_another_method": ["This C_N–O_N(+1) lies 0.10 eV above the lowest that was found at that charge, which lies on site 1 of N's 2 kinds (3 Si at a mean 1.73 Å in the crystal) and site 2 of N's 2 kinds (3 Si at a mean 1.74 Å in the crystal). The level between the two charges' lowest states, which needs a change of site, is at 0.67 eV from the valence band's edge.", "In the search for starts this pair at +2 and +1 lay above its separated parts at every Fermi level, so there it isn't bound, and would last only while they can't move.", "In HSE06, DD-r²SCAN, HISS and r²SCAN an atom moves by over 0.6 Å, so one straight vibration describes the change only roughly.", "In r²SCAN the level lies outside the gap, so one of the two charges would give up its carrier to a band."]}, "run_times": ["HSE06 relaxation and search for lower electronic states in our DFT code, 4 runs (168 atoms): 21 to 76 s each on one H100.", "HSE06 in our DFT code: both charges' relaxations, the points of both curves, and the searches for lower electronic states (168 atoms): 149 s on one H100.", "HSE06 relaxation of the perfect supercell, and band edges in the primitive cell, in our DFT code (168 atoms): 12 s on one H200.", "HSE06 electron–phonon couplings with the band edges in our DFT code (168 atoms): 101 s on one H100.", "DD-r²SCAN in our DFT code: both charges' relaxations, the points of both curves, and the searches for lower electronic states (168 atoms): 231 s on one H100.", "DD-r²SCAN relaxation of the perfect supercell, and band edges in the primitive cell, in our DFT code (168 atoms): 16 s on one H200.", "HISS in our DFT code: both charges' relaxations, the points of both curves, and the searches for lower electronic states (168 atoms): 199 s on one H100.", "HISS relaxation of the perfect supercell, and band edges in the primitive cell, in our DFT code (168 atoms): 27 s on one H200.", "r²SCAN in our DFT code: both charges' relaxations, the points of both curves, and the searches for lower electronic states (168 atoms): 600 s on 32 vCPUs (Intel Xeon 6975P-C).", "r²SCAN relaxation of the perfect supercell, and band edges in the primitive cell, in our DFT code (168 atoms): 9 s on 32 vCPUs (AMD EPYC)."]}